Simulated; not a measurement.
{"formula": "Y2IrAuIn4", "space_group": "Amm2", "property": "optical response and colour of a metal", "method": {"name": "r²SCAN", "program": "dft", "known_error": "In our tests on 21 metals, its reflectance near 633 nm missed the measured one by 4 percentage points in the median, but by 19 to 28 in copper, TiN and AuAl₂, and in an earlier test by 38 in VN."}, "notes": ["The spectrum is that of independent particles, without local fields or spin–orbit coupling. The free electrons' damping isn't calculated, but taken as 0.1 eV. The transitions between bands are smeared by 0.1 eV, and their lifetimes, which would smooth peaks and dips, are left out.", "A reflectance is a flat surface's at normal incidence, and the colour is that of its mirror reflection in daylight. They and ε are means over polarisations. The film is free-standing and has that mean ε, and the sunlight is AM1.5G. The sphere is far smaller than the wavelength, and a value for a range is a mean over photon energy.", "The lowest plasmon is taken as the first energy at which ε₁ rises through zero with an ε₂ under 2, or under 5 if that zero is sharp. The strongest peak of energy loss can lie far higher. Over 8 eV ε₁ often grazes zero, so the plasmon can be many eV wide, and another zero could have counted. Its energy hasn't been tested against measurement."], "structure": {"cell": {"a": 7.554, "b": 4.447, "c": 10.605}, "sites": [["Y", "2a", 0, 0, 0], ["Y", "2b", 0.5, 0, 0.1488], ["Ir", "2a", 0, 0, 0.2863], ["Au", "2b", 0.5, 0, 0.8615], ["In", "4c", 0.1954, 0, 0.7106], ["In", "4c", 0.2945, 0, 0.4373]], "relaxed_in": "r²SCAN", "starting_structure": "a calculated one from the Open Quantum Materials Database"}, "values": {"unscreened_plasma_energy_of_free_electrons_eV": 3.64, "least_unscreened_plasma_energy_over_polarisations_eV": 2.77, "polarisation_of_plasmon_and_onset": "along b", "lowest_plasmon_eV": 12.59, "interband_onset_eV": null, "reflectance_percent": {"450 nm": 50, "550 nm": 53, "633 nm": 56, "650 nm": 56}, "permittivity_at_633_nm": {"ε1": -0.13, "ε2": 23}, "interband_ε2": {"0.5 eV": 39, "0.75 eV": 30, "1 eV": 25, "1.25 eV": 27, "1.5 eV": 23, "2 eV": 22, "3 eV": 15, "5 eV": 7.2}, "plasmonic_quality_−ε1/ε2_at_633_nm": 0.01, "colour_CIELAB": {"L*": 78, "a*": 2, "b*": 3, "C*": 3}, "sunlight_absorbed_by_an_opaque_piece_percent": 45, "daylight_through_a_10_nm_film_percent": 23, "width_of_hyperbolic_range_eV": 0.0, "absorption_of_a_small_sphere_in_water_um2_per_um3": {"400 to 700 nm": 15, "700 to 1350 nm": 5.1}, "mean_interband_ε2_from_800_to_2500_nm": 28}, "ground_state": {"method": "r²SCAN", "program": "dft", "energy_above_hull_meV_per_atom": 20, "magnetic_order": "none"}, "notes_on_the_results": {"notes": ["The free electrons' plasma energy is 3.64 eV (2.8 along a, 4.5 along b and 3.4 along c). The plasmon is given for light polarised along b, where the crystal conducts best. That polarisation's ε₁ first rises through zero at 1.30 eV, but with an ε₂ of 15 that is too damped to count as a plasmon. The lowest zero that is sharp, or has little loss, is the plasmon at 12.59 eV.", "For light polarised along b, the ε₂ of the transitions between bands is already over 1 at 0.3 eV, the lowest energy that is looked at, so no onset is given. A clear window, in which it stays under 1 just above the plasmon, is looked for only where the plasmon lies under 5 eV.", "At 633 nm, by axis, ε is 0.80 + 26i along a, −0.45 + 19i along b and −0.72 + 24i along c. Depending on the polarisation, it reflects 57% along a, 53% along b and 57% along c, a contrast of 4 points.", "The absorption of a small sphere of it in water has no strong, clear peak between 0.5 and 5 eV, but rises to 72 μm² per μm³ by 5 eV. The sphere's plasmon needs ε₁ near −3.5 and a small ε₂.", "From 2.46 eV to 4.44 eV, ε₁ is negative for one polarisation and positive for another, and that is the widest of several such stretches. But to count as hyperbolic it has to be larger in size than ε₂ in both, and no such range is 0.05 eV wide. Within that stretch it comes nearest at 3.76 eV, where ε is −5.6 + 11i along a, 3.1 + 12i along b and −3.3 + 9.2i along c."]}, "run_times": {"this_property": ["r²SCAN single point with independent-particle optics (8 atoms, 320 k-points, 80-point k-mesh for the optics, 122 bands, k·p interpolation between the k-points): 1.7 min on 4 vCPUs (AMD EPYC)."]}}